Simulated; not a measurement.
{"property": "formation energy and charge levels of a defect in a 2D semiconductor or insulator", "host": "monolayer WS₂ (2H) under 2% biaxial compression", "formula": "WS2", "defect": "Nb on a site of W", "symbol": "Nb_W", "series": ["Atoms on a site of W, in monolayer WS₂ under 2% biaxial compression, with what is put in changing", "Nb_W in monolayer WS₂, with the biaxial strain changing"], "method": "Plane-wave PAW DFT in our DFT code, on a free-standing monolayer that repeats only in its plane, with no symmetry and no vibrations. r²SCAN+rVV10 made 53 rough relaxations in a cell of 48 sites at one k-point, from different sites, remade bonds, random moves and net spins, and from the lowest neutral shapes among 120 relaxations in the learned potential PET-MAD and in another. r²SCAN+rVV10 relaxed the lowest few at each charge in the main cell of 108 sites at Γ, and HSE06, which has no dispersion here, relaxed the lowest few of those, and each charge's shape at the next. r²SCAN+rVV10 also tried HSE06's lowest. rev-vdW-DF2 relaxed only r²SCAN+rVV10's lowest, or failing that HSE06's. Each of these three functionals has its own lattice, which is strained and held. Forces were brought under 0.025 eV/Å. The charges from −2 to +2 were tried. The screened hybrid is a single point on HSE06's structure. It is r²SCAN with a share of exact exchange that follows the sheet's calculated screening, from 7% at short range to 100% at long range. Spin–orbit coupling is only in the values that name it, which are single points with any moment along the normal. Each listed charge's lowest state in the main cell was tested by our DFT code's search for lower electronic states. A charged cell is corrected to a lone defect by our own form of the dielectric-slab correction (after Komsa and others, Phys. Rev. X 4, 031044), with r²SCAN+rVV10's static polarisabilities and the far atoms' potentials.", "lab_check_and_known_error": "This kind missed its lab check for levels, sites and ionisation energies, and passed it for the type of doping. The levels were measured by tunnelling in Mo and W dichalcogenides on substrates, while these sheets are free, and are themselves uncertain by 0.1 to 0.35 eV. With spin–orbit shifts added, HSE06's one-electron levels missed 21 measured depths by 0.30 eV on average (14% of the gap, against a mark of 10%), mostly by being shallower, and ordered 87% of clearly different pairs rightly. Its charge transition levels missed 12 by 0.29 eV (15%), the screened hybrid's by 0.27 (14%), and both ordered only 55% rightly. HSE06 had the measured type of doping in 24 of 26 cases, and the site, shape or spin in 10 of 14, some of them measured on thicker crystals, and two hosts' ionisation energies missed by 3% on average. Before doubtful measurements were set aside those were 25 of 29, 10 of 15 and, for three hosts, 6%. No formation energy was checked against a measurement. In r²SCAN+rVV10, and mostly in Mo and W dichalcogenides, a cell about twice as large moved formation energies and levels by 0.02 eV on average (under 1% of the mean energy or gap), though a shallow carrier's can move by 0.2. In that functional VASP repeated 49 formation energies to 0.02 eV on average (0.7% of their mean size), and 99 levels to under 0.01 eV (0.3% of the gap). In 59 cases from across this kind, a search with three times the starts found an HSE06 state that was over 0.1 eV lower (4% of a typical gap) at 10 of 195 charges, by up to 0.85 eV, though at none in a Mo or W dichalcogenide.", "definitions": "A defect counts as named while its guests stay near their sites and no other atom leaves its own by most of a bond. Other defects of the same atoms, such as swaps, weren't searched in full. Charge transition levels are thermodynamic, between the lowest shapes and spins found at each charge, and include the weakly screened energy of charging a sheet in vacuum. Of the band gaps, only the screened hybrid's and G₀W₀'s have that energy too, so a level just beyond another method's edge (a negative depth) can be inside a free sheet's gap. The screened hybrid's depths can be a few tenths of an eV too large, as its gap is mostly wider than G₀W₀'s and lacks spin–orbit coupling. A substrate or a dielectric would narrow the gap, and make donors and acceptors shallower. A carrier spreads over the cell if its mean weight on the outer half of the atoms is over 60% of that on all. A charge that is only such a carrier isn't counted, and a method that doesn't hold a charge has no value for its levels. A defect that is positive at mid-gap acts as a donor, and one that is negative as an acceptor, while a neutral one may still be a deep trap. There two charges are given where a level lies within 0.1 eV, and a neutral defect's spread carrier counts as given up. The screening length is 2π times the in-plane polarisability. One-electron levels are Kohn–Sham eigenvalues above that method's valence band, aligned by the far atoms with no charge correction. They're among the ten bands on either side of the last filled one, less those that spread over the cell. Without spin or spin–orbit coupling each holds two electrons. HSE06's solid reservoirs have r²SCAN+rVV10's cells, which are scaled to its own minimum unless they hold layers, chains or molecules. In a limit that is rich in one of the host's elements, the monolayer sets the other's, and no further compound is considered. A method in which the monolayer is unstable against its elements has no such limits. Heights count from the bent sheet, and nearest atoms are in Å from the defect's middle, with z along the normal. Moments are Hirshfeld's. A small v is a vacancy.", "notes": ["At the charge +2, HSE06 didn't hold a further hole at the defect.", "At the charge +1, HSE06 didn't hold a further hole at the defect.", "At the charge -2, r²SCAN+rVV10 didn't hold a further electron at the defect."], "host_values": {"lattice_constants_Å": {"HSE06": [3.096], "r²SCAN+rVV10": [3.107], "rev-vdW-DF2": [3.11]}, "bonds_in_HSE06_Å": {"W–S": [2.39]}, "band_gap_eV": {"HSE06": 2.55, "screened hybrid": 3.12, "r²SCAN+rVV10": 2.11, "rev-vdW-DF2": 1.87, "r²SCAN+rVV10 with spin–orbit coupling": 1.76}, "valence_band_from_the_vacuum_eV": {"HSE06": -6.03, "screened hybrid": -6.36, "r²SCAN+rVV10": -5.87, "rev-vdW-DF2": -5.84, "r²SCAN+rVV10 with spin–orbit coupling": -5.65}, "static_screening_length_in_r²SCAN+rVV10_Å": 36.9, "formation_energy_eV_per_formula_unit": {"HSE06": -2.7, "r²SCAN+rVV10": -2.5, "rev-vdW-DF2": -2.45}}, "formation_energy_when_neutral_eV": {"caution": "Some of these results are doubtful; see the notes after them.", "from bcc Nb and bcc W": {"HSE06": -0.34, "r²SCAN+rVV10": -0.44, "rev-vdW-DF2": -0.34}, "on the two limits": "They are lower bounds, since a guest's own compounds with the host's elements may form first, which can raise them by several eV.", "W-rich, with Nb from bcc Nb": {"HSE06": -0.34, "r²SCAN+rVV10": -0.44, "rev-vdW-DF2": -0.34}, "S-rich, with Nb from bcc Nb": {"HSE06": -3.04, "r²SCAN+rVV10": -2.94, "rev-vdW-DF2": -2.79}, "notes_on_the_results": {"caution": ["The defect overlaps its images, so this value depends on the cell's size. In r²SCAN+rVV10 it moves by +0.16 eV from Γ to the zone's boundary. In r²SCAN+rVV10 and rev-vdW-DF2 a carrier spreads over the cell, unlike in HSE06."]}}, "charge_with_the_Fermi_level_at_mid_gap": {"HSE06": "-1", "screened hybrid": "-1", "r²SCAN+rVV10": "-1", "rev-vdW-DF2": "-1"}, "charges_stable_within_the_gap": {"HSE06": [0, -1], "screened hybrid": [0, -1]}, "charge_transition_levels": [{"transition": "(0/-1)", "caution": "Some of these results are doubtful; see the notes after them.", "from_the_vacuum_eV": {"HSE06": -5.46, "screened hybrid": -5.46, "r²SCAN+rVV10": -5.36, "rev-vdW-DF2": -5.36, "r²SCAN+rVV10 with spin–orbit coupling": -5.19}, "above_the_valence_band_eV": {"HSE06": 0.57, "screened hybrid": 0.9, "r²SCAN+rVV10": 0.5, "rev-vdW-DF2": 0.49, "r²SCAN+rVV10 with spin–orbit coupling": 0.46}, "below_the_conduction_band_eV": {"HSE06": 1.98, "screened hybrid": 2.22, "r²SCAN+rVV10": 1.6, "rev-vdW-DF2": 1.39, "r²SCAN+rVV10 with spin–orbit coupling": 1.3}, "notes_on_the_results": {"caution": ["The defect overlaps its images, so this value depends on the cell's size. In r²SCAN+rVV10 it moves by -0.17 eV from Γ to the zone's boundary. In r²SCAN+rVV10, rev-vdW-DF2 and r²SCAN+rVV10 with spin–orbit coupling a carrier spreads over the cell, unlike in HSE06."]}}], "agreement_of_the_methods": "HSE06, r²SCAN+rVV10 and rev-vdW-DF2 agree on the sign of the formation energy from the elements, and span 0.10 eV, or 23% of the largest. HSE06, screened hybrid, r²SCAN+rVV10 and rev-vdW-DF2 agree on its charge at mid-gap. From the vacuum, the 4 functionals' (0/-1) levels span 0.10 eV, or 4% of HSE06's gap.", "states": [{"charge": 0, "method": "HSE06", "net_spin_μB": 1, "structure": "One Nb lies on a site of W, with 6 S at 2.43 Å and 6 W at 3.09 (×2), 3.11 (×2) and 3.15 (×2) Å.", "largest_moments_μB": ["W 0.10", "W 0.10", "Nb 0.07"], "Bader_charges_e": ["Nb +1.66"], "one_electron_levels_in_the_gap_eV": {"HSE06": ["0.31: down, empty, 62% on W, 31% on S, 6% on Nb"], "r²SCAN+rVV10 with spin–orbit coupling": []}, "nearest_atoms": ["Nb 0.00 0.00 0.00", "S 1.57 -0.90 1.60", "S 1.57 -0.90 -1.60", "S -0.02 1.83 1.59", "S -0.02 1.83 -1.59", "S -1.60 -0.90 1.59", "S -1.60 -0.90 -1.59", "W 1.53 -2.68 0.00", "W 3.09 0.01 0.00", "W -1.57 -2.68 0.00", "W 1.54 2.70 0.00", "W -3.14 -0.01 0.00", "W -1.57 2.73 0.00"]}, {"charge": -1, "method": "HSE06", "net_spin_μB": 0, "structure": "One Nb lies on a site of W, with 6 S at 2.42 Å and 6 W at 3.11 Å.", "Bader_charges_e": ["Nb +1.65"], "one_electron_levels_in_the_gap_eV": {"HSE06": [], "r²SCAN+rVV10 with spin–orbit coupling": []}, "charge_correction_eV": 0.82, "nearest_atoms": ["Nb 0.00 0.00 0.00", "S -1.58 -0.91 -1.60", "S 0.00 1.82 1.60", "S 0.00 1.82 -1.60", "S 1.58 -0.91 -1.60", "S -1.58 -0.91 1.60", "S 1.58 -0.91 1.60", "W -1.55 2.69 0.00", "W 1.56 -2.69 0.00", "W 3.11 0.00 0.00", "W 1.55 2.69 0.00", "W -3.11 0.00 0.00", "W -1.56 -2.69 0.00"]}], "run_times": ["r²SCAN+rVV10 single point in our DFT code (48 atoms): 15 s on 4 vCPUs (AMD EPYC).", "r²SCAN+rVV10 rough relaxations of the search, up to eight in turn, in our DFT code, 14 runs (48 atoms): 31 to 2,245 s each on 4 vCPUs (AMD EPYC, Intel Xeon).", "relaxations with a learned potential, and not DFT (48 atoms): 10 s on one shared H100.", "relaxations with the learned potential PET-MAD, and not DFT (48 atoms): 70 s on 16 vCPUs (Intel Xeon).", "r²SCAN+rVV10 single point in our DFT code, 4 runs (108 atoms): 39 to 47 s each on 16 vCPUs (AMD EPYC, Intel Xeon).", "r²SCAN+rVV10 relaxation in our DFT code, 7 runs (108 atoms): 48 to 148 s each on 16 vCPUs (AMD EPYC, Intel Xeon).", "HSE06 single point in our DFT code (108 atoms): 9 s on one H200.", "HSE06 relaxation in our DFT code, 3 runs (108 atoms): 10 to 15 s each on one H200.", "HSE06 relaxation in our DFT code (108 atoms): 24 s on one H100.", "HSE06 relaxation in our DFT code (108 atoms): 434 s on 16 vCPUs (Intel Xeon).", "HSE06 search for a lower electronic state in our DFT code, 2 runs (108 atoms): 30 s each on one H200.", "r²SCAN+rVV10 search for a lower electronic state in our DFT code, 2 runs (108 atoms): 209 to 342 s each on 16 vCPUs (Intel Xeon).", "screened hybrid single point in our DFT code (108 atoms): 482 s on 16 vCPUs (AMD EPYC).", "screened hybrid single point with a search for a lower electronic state in our DFT code, 2 runs (108 atoms): 932 to 10,766 s each on 16 vCPUs (AMD EPYC, Intel Xeon).", "rev-vdW-DF2 single point in our DFT code (108 atoms): 51 s on 16 vCPUs (AMD EPYC 9755).", "rev-vdW-DF2 relaxation with a search for a lower electronic state in our DFT code, 2 runs (108 atoms): 57 to 272 s each on 16 vCPUs (AMD EPYC 9755, Intel Xeon).", "r²SCAN+rVV10 spin–orbit single point in our DFT code (108 atoms): 10 s on one H100.", "r²SCAN+rVV10 spin–orbit single point with a search for a lower electronic state in our DFT code, 2 runs (108 atoms): 16 to 28 s each on one H100."]}